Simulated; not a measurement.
{"formula": "HgCdTe2", "space_group": "P-4m2", "property": "point defect", "of": {"defect": "Te on Cd's site"}, "method": {"name": "r²SCAN+rVV10 supercell at one k-point, searched from several starting structures in PBEsol, corrected for its size, and set against HSE06's band edges", "program": "VASP 6.6.1, with our DFT code for the band edges and the permittivity, and pydefect 0.10.1 for the correction", "known_error": "This sort of defect wasn't checked systematically, but donors' levels deeper than 0.1 eV were 0.4 eV from measured ones on average, and anion vacancies' 0.6 eV; formation energies were 0.5 eV off for Schottky and Frenkel pairs, nearly all in halides, and a like calculation of neutral oxygen vacancies was 0.8 eV off."}, "notes": ["The remaining notes are on the crystal's structure and ground state.", "The ground state's two gaps alone don't show whether spin–orbit coupling has inverted the bands.", "With spin–orbit coupling a gap in r²SCAN+rVV10 is usually too narrow, unless the bands are inverted, so it needn't be nearer the real one than the gap without."], "caution": "Some of these results are doubtful; see the notes after them.", "structure": {"cell": {"a": 4.615, "c": 6.511}, "sites": [["Hg", "1a", 0, 0, 0], ["Cd", "1c", 0.5, 0.5, 0.5], ["Te", "2g", 0, 0.5, 0.2511]], "relaxed_in": "r²SCAN+rVV10", "starting_structure": "an ordered model of a disordered alloy, made by putting other elements into a structure from the Materials Project or the Crystallography Open Database and relaxing it with the learned potential PET-OMat"}, "values": {"host_band_gap_eV": 0.72, "stable_charges": [2, 1, 0], "further_charges_may_be_stable": true, "transition_levels": [{"charges": "+2/+1", "above_valence_band_eV": 0.13, "below_conduction_band_eV": 0.59}, {"charges": "+1/0", "above_valence_band_eV": 0.3, "below_conduction_band_eV": 0.42}], "formation_energy_with_fermi_level_at_valence_band_top_eV": {"+2": 0.93, "+1": 1.05, "0": 1.36}, "formation_energy_with_fermi_level_in_mid_gap_eV": 1.36, "growth_for_these_energies": {"favours_the_defect": "most", "chemical_potentials_from_elements_at_0_K_eV": {"Te": 0.0, "Cd": -1.03}, "in_equilibrium_with": ["the phases into which the crystal would decompose, in its place", "elemental Te", "solid HgTe from the Materials Project"]}, "opposite_growth": {"chemical_potentials_from_elements_at_0_K_eV": {"Te": -0.32, "Cd": -0.71}, "in_equilibrium_with": ["the phases into which the crystal would decompose, in its place", "elemental Hg", "solid CdTe from the Materials Project"], "adds_to_formation_energy_eV": 0.64}, "unpaired_electrons": {"+2": 0, "+1": 1, "0": 0}, "capture_of_a_carrier": {"charge_before": 1, "captures": "electron", "zero_phonon_line_eV": 0.42, "relaxation_energy_eV": 0.39, "mean_phonon_energy_meV": 12, "huang_rhys_factor": 32.3, "classical_barrier_to_nonradiative_capture_eV": 0.0, "emission_peak_if_radiative_eV": null, "emission_width_at_300_K_eV": null}}, "ground_state": {"method": "r²SCAN+rVV10", "program": "our DFT code", "energy_above_hull_meV_per_atom": 5, "magnetic_order": "none"}, "notes_on_the_results": {"notes": ["Charges from +4 to 0 were calculated, in a supercell of 48 atoms whose images lie 12.2 Å apart. There, at one mean-value k-point, away from Γ, VASP relaxed 15 defect structures with PBEsol, and then, with r²SCAN+rVV10, the best at each charge that the defect held. A relaxation stops, often at its first step in the second functional, once it is predicted to gain under 4 meV more in the first or 8 meV in the second, and that gain is counted. One that runs out of steps may have up to 50 meV left. The size correction (after Kumagai and Oba) uses a static permittivity of 15.3 to 17.5 by axis. Across a direct gap of only 0.34 eV that permittivity may be too large, and so the correction too small.", "Aligned by the mean electrostatic potential, HSE06's valence-band top lies 0.21 eV below r²SCAN+rVV10's, and its conduction-band bottom 0.22 eV above r²SCAN+rVV10's, whose gap is 0.29 eV with the supercell's settings. These values leave out spin–orbit coupling, which narrows the ground state's gap by 0.24 eV. Unless it is said below, a deep level stays put while those edges move, so its depth changes by that edge's shift.", "At a charge of +2, it has 4 Te at 2.92 to 2.98 Å, where Cd had 4 Te at 2.82 Å. At a charge of +1, with one unpaired electron and 80% of the atoms' spin on two Te, it has 4 Te at 2.92 to 3.38 Å, where Cd had 4 Te at 2.82 Å, and lies 0.7 Å off the site. At a charge of 0, it has 3 Te at 2.94 Å, where Cd had 4 Te at 2.82 Å, and lies 1.1 Å off the site.", "These energies put the crystal 5 meV per atom above its competing phases of other formulas, which is within the functional's error, so it is taken as level with them, which narrows the chemical potentials' range or fixes them.", "At a charge of +1 the defect can capture an electron from the conduction-band bottom, which frees 0.42 eV. The atoms then move, by 8.4 amu^½ Å in mass-weighted distance, and give 0.39 eV to phonons, so the emission peaks at 0.03 eV. Of that relaxation, 0.06 eV is the correction for the cell's size, mostly for the ions' polarisation beyond it. The motion and its forces are only those within the cell. By the forces that set off that motion, the phonons' mean energy is 12 meV, and so the Huang–Rhys factor is 32. That makes the band 0.16 eV wide at half its height in the cold, and 0.34 eV at 300 K. The two states' parabolas cross 0.00 eV up, which is the classical barrier to capture without light. Any error in HSE06's gap passes into these energies. Stiff modes rule the phonons' mean energy, so the Huang–Rhys factor is a lower bound. By these energies so much of what the capture frees goes to phonons that it would hardly give light, so its peak and width are only for information. In our tests in GaN, this method's emission peaks were 0.15 to 0.9 eV too low.", "No run was made at a negative charge, since the search stops where PBEsol shows no level of the defect's own for more electrons, so such a state isn't ruled out. That near the valence-band top, and at so high a charge, (+2/+1) may not lie in the gap at all, given the error of the correction for the cell's size. Not every starting structure settled in the search for a distortion that traps an electron at a charge of +2, so a lower state at a charge of +1 may have been missed.", "These further numbers aren't settled. At a charge of +1 the search for a trapped electron found one that is bound by 0.35 eV, but its level reached the gap's other edge, where this method can't follow it. The distortion that traps the electron costs 0.35 eV, so that its light would peak at 0.02 eV.", "The level (+2/+1) lies inside r²SCAN's own valence band, and would leave the gap if it moved with that edge to HSE06's. The charge +1 is stable by only 0.09 eV, which is within this method's error, so it may not be stable at all. Places off the site weren't searched at a charge of +4, and so small an ion may lie lower at one. Only the nearest neighbours are listed, so longer bonds may be left out.", "Another form of this crystal is 1 meV per atom lower, so this one may be unstable to a distortion that this supercell can't hold.", "The remaining notes are on the crystal's structure and ground state.", "In r²SCAN+rVV10, a gap as narrow as this crystal's is often half the real one, or less."]}, "run_times": {"this_property": ["Our DFT code, r²SCAN single point, 2 runs (4 atoms): 6 s (64 k-points) and 9 s (256 k-points) on 4 vCPUs (AMD EPYC).", "Our DFT code, r²SCAN single point with band energies, 4 runs (4 atoms): from 7 s (150 k-points, bands at 3 k-points) to 12 s (150 k-points, bands at 90 k-points) on 4 vCPUs (AMD EPYC), summing to 34 s.", "Our DFT code, HSE06 single point (4 atoms, 108 k-points): 16 s on 16 vCPUs (AMD EPYC).", "Our DFT code, r²SCAN DFPT Γ-point phonons, permittivity and Born charges with their ground state (4 atoms, 256 k-points, 1,372-point k-mesh for the density and further k-points of its own for the field's response): 25 s on 16 vCPUs (AMD EPYC).", "pydefect, finite-size charge corrections, 21 runs: 2 to 4 s each on 4 vCPUs (AMD EPYC), summing to 56 s.", "Its runs, timed or not, include those on the perfect crystal, and any on an element, but not those behind its hull of competing phases."]}}